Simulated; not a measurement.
{"property": "capture of carriers at a defect's level", "host": "zinc-blende GaAs", "formula": "GaAs", "space_group": "F-43m", "defect": "a vacancy of As next to an interstitial H", "symbol": "v_As–H_i", "level": "(+1/0)", "series": ["Capture at the levels of v_As–H_i in zinc-blende GaAs", "Capture at the (+1/0) level of v_As in zinc-blende GaAs, alone and with a neighbouring defect", "Capture at the (+1/0) level of H_i in zinc-blende GaAs, alone and with a neighbouring defect"], "method": "Every value is calculated by DFT, and not measured, in our plane-wave PAW DFT code. Each is under its method's name: the screened hybrid HSE06; DD-r²SCAN, which is r²SCAN with a share of 1/ε∞ = 0.086 of unscreened exact exchange; the middle-range hybrid HISS; or plain r²SCAN, whose gap is too narrow. The cell has 216 sites, on r²SCAN's lattice, with one mean-value k-point and smooth cutoffs centred on 480 eV (HSE06 and HISS) and 510 eV (DD-r²SCAN and r²SCAN). The defect's runs and the band edges take large frozen cores for As. Each charge's start came from a search of many sites, shapes and spins in r²SCAN and HSE06, on an earlier build. HSE06 relaxed those starts. To find two states that a downhill path joins, one charge's structure is then given the other charge and relaxed. Each method relaxed both states at those spins, and followed each along the line through the minima, with closed shells kept unpolarised. Lower electronic states were searched for at both minima's structures, and not at the other points. The points take a looser SCF tolerance than the default, which moved a test's energy by under 0.2 meV. Where the carrier leaves its orbital on the defect, the difference of the two curves is extended as a straight line. Levels have Kumagai and Oba's correction (Phys. Rev. B 89, 195205), and count from that method's own band edges. The ions beyond the cell are added, as a second vibration that a point charge displaces, to the relaxation energies, Huang–Rhys factors, light, barriers and cross-sections. Cross-sections follow Alkauskas, Yan and Van de Walle (Phys. Rev. B 90, 075202), on each method's anharmonic curves. All take HSE06's electron–phonon coupling with the bands within 26 meV of the edge, uncorrected for the cell's charge, and a point charge's Sommerfeld factor at HSE06's harmonic mean mass. That analysis is by our own code. There is no spin–orbit coupling, dispersion term, vibrational entropy or narrowing of the gap by vibrations.", "lab_check": {"result": "This kind missed most of the marks that were set before it was compared with measurements. Only its levels passed. The figures are HSE06's, mostly for Si, Ge and GaN, and no gate oxide or silicon nitride was checked.", "levels": "Passed in HSE06 and DD-r²SCAN, and missed in the other two. 55 of 57 were found, and missed by 0.13 eV on average (10% of the gap), and by up to 0.67. DD-r²SCAN's missed by 0.13, HISS's by 0.18 and r²SCAN's by 0.28. Differences within a host missed by 0.14 eV, which is 90% of their mean size, though those over 0.2 eV had the right sign in 93% of pairs. The only three in oxides (Ga₂O₃ and ZnO) were all about 0.4 eV too shallow (34 to 71% of their depth). HSE06's gaps of GaN and AlN are 8% too narrow, and the other hybrids' 5 to 16% too wide. Oxides' gaps may be further off.", "relaxation_energies": "Missed. 20 were too large by 0.17 eV on average (53% of the measured mean), as an offset and not a factor, and the other hybrids' were larger still. In GaN about 0.07 eV of that comes from how the measured ones are defined. Changes within a host were good to 28%, and those over 0.1 eV had the right sign in 96% of pairs. Ten phonon energies were 37% too low, largely as they leave out the ions beyond the cell.", "light": "Missed. All 16 energies were too low, by 0.45 eV on average (17%; DD-r²SCAN's missed by 12% and HISS's by 11%) and by up to 1.3 in ZnO, though changes over 0.2 eV within a host all had the right sign. Ten widths in GaN were within 11% on average, but their order was unreliable.", "cross_sections": "Missed badly. 30 of 44 got a value. The 16 that release under three times their relaxation energy were off by a median factor of 10, and by up to 10⁵. The other 14 were off by a median factor of about 6,000, and by up to 10¹⁰ or more, nearly all too low, as were all 7 at attractive centres.", "barriers": "Missed. The cross-sections' own had a value for only 11, which missed by 0.02 eV on average, or as much as their size. Of the 16 classical barriers on the curves, 8 were under 0.1 eV, and the rest were 0.12 to 2.3 eV. So a high barrier or a small cross-section here doesn't show that the real capture is slow."}, "known_error": "A random sample, of 69 levels of 25 defects, was repeated in HSE06 in a cell about twice as large, at one k-point. In gaps over 2 eV the levels moved by 0.3% of the gap on average, the relaxation energies by 1.5% of their mean and the barriers by 5% of theirs. In narrower gaps those were 1.3%, 7% and 27%, the last mostly in a few cases. Cross-sections typically moved under twofold, but at worst by over 10⁵ (in Ge). By the later, fuller set of those repeats, about one in nine distances between the minima, and one in seven Huang–Rhys factors, moved by 10% or more. Searching 26 crossings in all coordinates changed their barriers by about 20% of their mean, and lowered 5 by over 0.1 eV. In a small cell, VASP's HSE06 repeated 172 sums of the two relaxation energies to 0.3% of their mean in the wider gaps, and to 0.5% in the narrower. In one more it ended in another electronic state, and was 55% higher. A barrier that rests on an extended curve is rough. Searching 61 defects again, with three times the random moves, found a lower state at 7 of their 183 stable charges (4%).", "definitions": "Q is the mass-weighted distance along the straight line from the higher charge's minimum (x = 0) to the lower's (x = 1). A charge's relaxation energy is its energy at the other's structure above its own minimum. Its phonon energy is from the cell's curvature along Q about that minimum, and its Huang–Rhys factor counts the phonons in its relaxation. A barrier on the curves is the least classical energy at which the two states meet, with the carrier at its band's edge. Tunnelling or a crossing off the line can make a real activation energy far lower, and a repulsive centre's field adds to it. Marcus's is (released − λ)²/4λ, for the mean relaxation energy λ, where the two are within twofold. A capture is inverted if it releases more than the final charge's relaxation energy. Light's energies are vertical ones, between the level and that band's edge. They're given where they lie in the gap and both charges keep the carrier on the defect, and don't show that it glows. A width is at half height, for a Gaussian. It takes one vibration along the line for all those in the cell, and so is narrower than they would give wherever soft and stiff ones both take part. A cross-section is for direct capture by many phonons alone, into one final structure, and is the coefficient over √(3kT/m), with the density-of-states mass. It leaves out capture through excited or hydrogen-like states, other vibrations, Auger capture and light, so a real one can be far larger. The carrier is taken to be in its band, though many oxides trap holes by themselves. A host's atom between the sites, with an empty site beside it, has sometimes just swung aside by about 1 Å, with its bonds whole. A small v is a vacancy.", "notes_with_values_in_HSE06_unless_they_name_another_method": ["Some of these results are doubtful; see the notes after them."], "band_gap_eV": {"HSE06": 1.35, "DD-r²SCAN": 1.35, "HISS": 1.72, "r²SCAN": 0.96}, "level_above_valence_band_eV": {"HSE06": 0.3, "DD-r²SCAN": 0.36, "HISS": 0.62, "r²SCAN": 0.12}, "distance_between_the_minima_u½Å": {"HSE06": 10.32, "DD-r²SCAN": 10.41, "HISS": 10.52, "r²SCAN": 10.17}, "longest_move_of_an_atom_Å": {"HSE06": 0.9, "DD-r²SCAN": 0.91, "HISS": 0.92, "r²SCAN": 0.88}, "part_of_each_relaxation_energy_from_ions_beyond_the_cell_eV": 0.01, "states": [{"charge": 1, "net_spin_μB": 1, "structure_in_HSE06": "One H lies between the sites, with 1 Ga at 1.59 Å. A 4-fold site of As is empty, 0.83 Å from the H.", "relaxation_is_a_rough_one_from_an_extended_curve_in": "HSE06, DD-r²SCAN, HISS and r²SCAN", "relaxation_energy_eV": {"HSE06": 0.66, "DD-r²SCAN": 0.68, "HISS": 0.87, "r²SCAN": 0.59}, "phonon_energy_meV": {"HSE06": 9, "DD-r²SCAN": 10, "HISS": 10, "r²SCAN": 9}, "Huang_Rhys_factor": {"HSE06": 72.0, "DD-r²SCAN": 70.0, "HISS": 83.0, "r²SCAN": 64.0}}, {"charge": 0, "net_spin_μB": 0, "structure_in_HSE06": "One H lies between the sites, with 1 Ga at 1.57 Å. A 4-fold site of As is empty, 1.01 Å from the H. Of the host's other atoms, these have drawn together: Ga–Ga from 4.01 to 2.79 Å.", "relaxation_energy_eV": {"HSE06": 0.79, "DD-r²SCAN": 0.76, "HISS": 0.77, "r²SCAN": 0.7}, "phonon_energy_meV": {"HSE06": 15, "DD-r²SCAN": 15, "HISS": 15, "r²SCAN": 14}, "Huang_Rhys_factor": {"HSE06": 52.0, "DD-r²SCAN": 52.0, "HISS": 52.0, "r²SCAN": 48.0}}], "electron_capture": {"reaction": "v_As–H_i(+1) + e⁻ → v_As–H_i(0)", "centre": "attractive", "energy_released_eV": {"HSE06": 1.05, "DD-r²SCAN": 0.99, "HISS": 1.1, "r²SCAN": 0.84}, "barrier_on_the_curves_eV": {"HSE06": 0.17, "DD-r²SCAN": 0.14, "HISS": "not found, as the level stops moving", "r²SCAN": 0.04}, "Marcus's_barrier_eV": {"HSE06": 0.04, "DD-r²SCAN": 0.03, "HISS": 0.02, "r²SCAN": 0.02}, "emitted_light_eV": {"HSE06": 0.26, "DD-r²SCAN": 0.23, "HISS": 0.33, "r²SCAN": 0.14}, "its_width_at_0_K_eV": {"HSE06": 0.11, "DD-r²SCAN": 0.11, "HISS": 0.11, "r²SCAN": 0.11}, "no_cross_section": "No usable electron–phonon coupling was obtained."}, "hole_capture": {"reaction": "v_As–H_i(0) + h⁺ → v_As–H_i(+1)", "centre": "neutral", "energy_released_eV": {"HSE06": 0.3, "DD-r²SCAN": 0.36, "HISS": 0.62, "r²SCAN": 0.12}, "barrier_rests_on_an_extended_curve_in": "HSE06, DD-r²SCAN and r²SCAN", "barrier_on_the_curves_eV": {"HSE06": 0.1, "DD-r²SCAN": 0.08, "HISS": 0.04, "r²SCAN": 0.16}, "Marcus's_barrier_eV": {"HSE06": 0.06, "DD-r²SCAN": 0.05, "HISS": 0.01, "r²SCAN": 0.11}, "absorbed_light_that_frees_the_carrier_eV": {"HSE06": 1.09, "DD-r²SCAN": 1.11, "HISS": 1.39, "r²SCAN": 0.81}, "direct_multiphonon_cross_section_at_300_K_cm²": {"HSE06": 5.9e-16, "DD-r²SCAN": 1.2e-15, "HISS": 5.2e-15, "r²SCAN": 4.2e-17}, "its_range_among_the_hybrids_in_decades": 0.9, "in_HSE06": {"coupling_eV_per_u½Å": 0.0061, "coupling_taken_at": "v_As–H_i(+1)", "Sommerfeld_factor_at_300_K": 1.0, "coefficient_at_300_K_cm³_per_s": 9.1e-09, "cross_section_cm²": {"150 K": 3.1e-17, "450 K": 1.4e-15}, "its_activation_energy_near_300_K_eV": 0.07}}, "agreement_between_methods": {"the_level_lies": {"in the gap's lower half": "HSE06, DD-r²SCAN, HISS and r²SCAN"}, "the_lower_barrier_on_the_curves_is": {"the hole's": "HSE06 and DD-r²SCAN", "the electron's": "r²SCAN"}, "the_electron's_capture_is": {"inverted": "HSE06, DD-r²SCAN, HISS and r²SCAN"}, "the_hole's_capture_is": {"not inverted": "HSE06, DD-r²SCAN, HISS and r²SCAN"}, "range_of_λ_among_the_hybrids_as_percent_of_its_mean": 14}, "atoms_in_HSE06": {"orbital_that_takes_the_carrier": "By Löwdin's projections at x = 0.5 and one k-point, which can make like atoms differ, it has 27% on Ga2 (mostly p), 18% on Ga4 (mostly p) and 5% on As4 (mostly p), and 9% on the half of the atoms that is furthest from the defect.", "bonds_and_near_distances_that_change_most_Å_from_+1_to_0": ["Ga4–Ga2 4.179 → 2.794", "Ga3–Ga4 4.611 → 4.115", "Ga1–Ga4 4.272 → 3.898", "Ga4–As2 2.412 → 2.677", "Ga2–As1 2.480 → 2.678", "Ga4–As3 2.401 → 2.501", "As5–Ga4 2.405 → 2.484", "Ga3–Ga2 4.178 → 4.116", "Ga5–As6 2.452 → 2.503"], "shortest_distances_between_a_vacancy's_neighbours_Å": ["Ga–Ga 4.18 → 2.79 (4.01 in the perfect crystal)", "Ga–Ga 3.94 → 3.90 (4.01 in the perfect crystal)", "Ga–Ga 4.27 → 3.90 (4.01 in the perfect crystal)", "Ga–Ga 4.18 → 4.12 (4.01 in the perfect crystal)", "Ga–Ga 4.27 → 4.33 (4.01 in the perfect crystal)", "Ga–Ga 4.61 → 4.12 (4.01 in the perfect crystal)"], "columns": "atom | place at x = 0, in Å from the defect's middle | move to x = 1, in Å | moments at x = 0 and 1, in μB | Bader charges likewise", "nearest_atoms": ["H1 | 0.21 -0.25 0.25 | 0.01 -0.30 -0.07 | 0.03 0.00 | -0.43 -0.42", "Ga1 | 1.16 -1.16 1.16 | 0.04 -0.13 0.01 | 0.05 0.00 | 0.89 0.89", "Ga2 | 1.08 1.63 -1.63 | -0.34 0.09 0.36 | 0.36 0.00 | 0.58 0.59", "Ga3 | -1.82 -1.36 -1.90 | -0.04 -0.05 0.01 | 0.05 0.00 | 0.76 0.77", "Ga4 | -1.82 1.90 1.36 | 0.58 -0.18 -0.66 | 0.05 0.00 | 0.76 0.59", "As1 | 2.59 0.26 -3.04 | -0.19 0.07 0.19 | 0.04 0.00 | -0.80 -0.78", "As2 | -3.03 0.21 2.59 | 0.22 0.12 -0.23 | 0.00 0.00 | -0.80 -0.78", "As3 | -0.15 3.10 2.60 | -0.03 -0.03 -0.08 | 0.01 0.00 | -0.80 -0.81", "As4 | -0.22 3.11 -3.11 | -0.02 0.01 0.04 | 0.08 0.00 | -0.80 -0.82", "As5 | -3.06 3.12 -0.30 | 0.03 0.01 0.02 | 0.01 0.00 | -0.80 -0.82", "Ga5 | -4.47 1.68 4.01 | 0.13 -0.03 -0.13 | 0.00 0.00 | 0.81 0.81", "As6 | -5.88 0.25 5.42 | 0.06 0.03 -0.06 | 0.00 0.00 | -0.81 -0.81"]}, "curves_in_HSE06": {"columns": "x | Q in u½Å | the cell's energy in eV above its own minimum, of v_As–H_i(+1) | of v_As–H_i(0). Brackets mark a point that the curve leaves out, as one charge's electrons are changing their state there or before it, and a dash one that wasn't obtained.", "points": ["-1.29 | -13.31 | 2.508 | (3.492)", "-0.96 | -9.89 | 1.398 | (2.474)", "-0.66 | -6.86 | 0.638 | 1.724", "-0.33 | -3.45 | 0.143 | 1.131", "0.00 | 0.00 | 0.000 | 0.770", "0.12 | 1.29 | 0.015 | 0.663", "0.25 | 2.58 | 0.055 | 0.557", "0.38 | 3.87 | 0.112 | 0.447", "0.50 | 5.16 | 0.185 | 0.334", "0.62 | 6.45 | 0.272 | 0.221", "0.75 | 7.74 | 0.371 | 0.116", "0.88 | 9.03 | (0.452) | 0.034", "1.00 | 10.32 | (0.459) | 0.000", "1.26 | 13.05 | (0.742) | 0.276", "1.37 | 14.15 | (1.114) | 0.648", "1.50 | 15.47 | (1.940) | 1.476", "1.61 | 16.59 | (3.157) | 2.693"]}, "host_crystal": {"primitive_cell_Å": ["2.8340 -2.8341 0.0000", "-2.8340 0.0000 -2.8340", "2.8340 2.8341 0.0000"], "supercell_matrix": [[3, 6, 3], [3, 0, 3], [3, 0, -3]], "nearest_image_Å": 17, "means_over_directions_in_r²SCAN": {"optical_permittivity": 11.67, "static_permittivity": 13.6, "mean_longitudinal_optical_phonon_meV": 36}, "masses_of_one_band_and_valley_in_HSE06": {"electron": {"density_of_states": 0.061, "harmonic_mean": 0.061}, "hole": {"density_of_states": 0.58, "harmonic_mean": 0.13}}}, "notes_on_the_results": {"notes_with_values_in_HSE06_unless_they_name_another_method": ["v_As–H_i(+1) is never the lowest charge (a negative U), by at least 0.24 eV: +2 and 0 are equal at 0.54 eV from the valence band's edge.", "In HSE06, DD-r²SCAN, HISS and r²SCAN an atom moves by over 0.6 Å, so one straight vibration describes the change only roughly.", "In HISS the level stops moving along the line before it reaches the conduction band. An excited state, which an extended curve may follow, or other motions could still take it there, so this doesn't show that electrons are captured slowly.", "In this host bonds that should be equal can come out slightly unequal. "]}, "run_times": ["HSE06 relaxation and search for lower electronic states in our DFT code, 3 runs (216 atoms): 48 to 94 s each on one H100.", "HSE06 in our DFT code: both charges' relaxations, the points of both curves, and the searches for lower electronic states (216 atoms): 607 s on one H100.", "HSE06 relaxation of the perfect supercell, and band edges in the primitive cell, in our DFT code (216 atoms): 14 s on one H200.", "HSE06 electron–phonon couplings with the band edges in our DFT code (216 atoms): 414 s on one H100.", "DD-r²SCAN in our DFT code: both charges' relaxations, the points of both curves, and the searches for lower electronic states (216 atoms): 690 s on one H100.", "DD-r²SCAN relaxation of the perfect supercell, and band edges in the primitive cell, in our DFT code (216 atoms): 17 s on one H100.", "HISS in our DFT code: both charges' relaxations, the points of both curves, and the searches for lower electronic states (216 atoms): 686 s on one H100.", "HISS relaxation of the perfect supercell, and band edges in the primitive cell, in our DFT code (216 atoms): 37 s on one H100.", "r²SCAN in our DFT code: both charges' relaxations, the points of both curves, and the searches for lower electronic states (216 atoms): 4,581 s on 32 vCPUs (AMD EPYC 9755).", "r²SCAN relaxation of the perfect supercell, and band edges in the primitive cell, in our DFT code (216 atoms): 69 s on 32 vCPUs (AMD EPYC 9755)."]}